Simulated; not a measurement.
{"formula": "In3Te4", "space_group": "P-43m", "property": "orbital make-up of the electronic states", "method": {"name": "r²SCAN+rVV10, with Löwdin's projections of the states", "program": "our DFT code", "known_error": "In our tests on 61 crystals, our DFT code and VASP agreed within 0.05 eV on a centre and 1 point on a share nine times in ten, but another choice of orbitals often changes a share by 10 to 60% of itself, and typically moves a centre by 0.1 eV, or by 0.3 for an early metal's d and 0.7 for a metal's p."}, "notes": ["Our DFT code projects the states on free atoms' orbitals, made orthogonal by Löwdin's method, and our own script averages over energy, so counts and shares are approximate.", "A shell's centre is the mean energy of the middle 80% of its filled states, over all its element's atoms, and its marks are the means around their 10% and 90% points. Its count includes its share of the bonds, so a formally empty shell has one too.", "Energies are from the Fermi level, and states are counted down to −17 eV. A shell may have gaps between its marks, so its centre is a mean and needn't be a level. Weight in a distant band can pull a mark far out, and the centre too.", "Densities of states are of both spins, and are converged to about 5%, except beside narrow peaks and in dips. Those at the Fermi level are averaged over about 0.1 eV, so beside a steep edge they take in its tail.", "The rest of the states lies in shells that aren't named, such as most elements' outer s, or in no orbital, as between the atoms.", "These states are calculated without spin–orbit coupling, which would split In 5p and Te 5p."], "caution": "The crystal's structure or ground state is in some doubt; see the notes after the results.", "structure": {"cell": {"a": 6.364}, "sites": [["In", "3c", 0, 0.5, 0.5], ["Te", "4e", 0.2246, 0.2246, 0.2246]], "relaxed_in": "r²SCAN+rVV10", "starting_structure": "a calculated one from the Alexandria database"}, "values": {"filled_shells": {"In 5s": {"electrons_per_atom": 1.3, "centre_eV": -6.78, "lower_mark_eV": -11.3, "upper_mark_eV": -2.2}, "In 5p": {"electrons_per_atom": 1.7, "centre_eV": null, "lower_mark_eV": null, "upper_mark_eV": -2.8}, "Te 5s": {"electrons_per_atom": 1.7, "centre_eV": -12.36, "lower_mark_eV": -13.1, "upper_mark_eV": -8.5}, "Te 5p": {"electrons_per_atom": 4.3, "centre_eV": -3.85, "lower_mark_eV": -6.6, "upper_mark_eV": -2.5}}, "states_at_the_fermi_level_per_eV_per_atom": 0.5, "mean_states_per_eV_per_atom_in_ranges_from_the_fermi_level": {"−1.5 to 0 eV": 0.096, "−0.3 to 0 eV": 0.35, "0 to 0.3 eV": 0.68, "0 to 1.5 eV": 0.58}, "shares_at_the_fermi_level_percent": {"Te 5p": 42, "In 5s": 36, "In 5p": 12, "Te 5s": 6, "the rest": 5}, "states_at_the_fermi_level_per_eV_per_atom_of_its_element": {"In 5s": 0.42, "In 5p": 0.14, "Te 5s": 0.052, "Te 5p": 0.36}}, "ground_state": {"method": "r²SCAN+rVV10", "program": "our DFT code", "energy_above_hull_meV_per_atom": 90, "magnetic_order": "none"}, "notes_on_the_results": {"notes": ["Part of In 5p lies far down, among the s bands, which pull its lower mark down to −12.5 eV, and can pull its centre too, which comes out at −5.58 eV, so neither is given as a value.", "Within 1.5 eV of the Fermi level the density of states, per eV and atom and averaged over about 0.1 eV, is highest (1.15) at +0.45 eV. It stays above half of that from +0.08 to +0.68 eV. Unaveraged, it is under 0.002, as in a gap or a very light band, from about −2.08 to −0.88 eV.", "The remaining notes are on the crystal's structure and ground state.", "Another structure of this formula, one from the Materials Project in space group R-3m, lies 67 meV per atom below the crystal."]}, "run_times": {"this_property": ["Our DFT code, r²SCAN+rVV10 single point with density of states (7 atoms, 6×6×6 k-mesh, 11×11×11 k-mesh for the density of states): 46 s on 4 vCPUs (AMD EPYC)."]}}